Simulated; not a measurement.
{"formula": "LaNiGaAl", "space_group": "R3m", "property": "relaxed structure and formation energy", "method": {"name": "r²SCAN", "program": "dft", "known_error": "On alloys and other crystals with few anions or none in our tests, it missed measured formation enthalpies by 0.05 eV per atom and volumes by 1.5% on average. Its competing phases and elements may have used any of our builds. Put on one zero, their energies agreed within 0.13 meV per atom in nine of ten, but about one magnetic run in fifty ended in another state."}, "notes": ["A learned potential took the relaxation's first steps, and DFT finished it. No distortion of lower symmetry was looked for, except any that an order of spins or orbitals brings, so the crystal may be unstable against one.", "The hull is built from a list of measured and predicted phases of these elements, in the same method. Most of those were relaxed by a learned potential and then loosely by DFT, which in a few left the potential's cell as it was.", "In our tests the cohesive energies of 22 transition metals missed by 0.4 eV per atom on average, and a compound carries its elements' errors in proportion.", "The states at the Fermi level are averaged over about 0.1 eV.", "Our list of phases has no other structure of this formula, so none was compared."], "values": {"formation_energy_eV_per_atom": -0.571, "energy_above_hull_meV_per_atom": 115, "cohesive_energy_eV_per_atom": 4.32, "band_gap_eV": 0.0, "states_at_fermi_level_per_eV_per_atom": 0.68, "unenhanced_sommerfeld_coefficient_mJ_per_K2_per_mol_of_atoms": 1.59, "density_g_per_cm3": 6.02, "volume_Å3_per_atom": 20.3, "magnetic_order": "none", "dimensions_of_bonding": 3, "is_polar": true, "nearest_neighbours_Å": {"Ni–Al": 2.44, "Ni–Ga": 2.46, "La–Ga": 3.19}, "neighbours": {"La": "4 Ga (3 at 3.19 and 1 at 3.41 Å), 4 Al (3 at 3.23 and 1 at 3.35 Å) and 6 Ni (3 at 3.64 and 3 at 3.66 Å)", "Ni": "3 Al at 2.44 Å, 3 Ga at 2.46 Å and 6 La (3 at 3.64 and 3 at 3.66 Å)", "Ga": "3 Ni at 2.46 Å, 3 Al at 2.67 Å and 4 La (3 at 3.19 and 1 at 3.41 Å)", "Al": "3 Ni at 2.44 Å, 3 Ga at 2.67 Å and 4 La (3 at 3.23 and 1 at 3.35 Å)"}, "lowest_mixture_of_other_formulas": [{"formula": "LaNi2Al3", "space_group": "Cmcm", "share_of_atoms": 0.5, "formation_energy_eV_per_atom": -0.654, "structure_is_from": "the Materials Project"}, {"formula": "LaGa2", "space_group": "P6/mmm", "share_of_atoms": 0.25, "formation_energy_eV_per_atom": -0.819, "structure_is_from": "the Materials Project"}, {"formula": "LaNiGa", "space_group": "P2_1/c", "share_of_atoms": 0.25, "formation_energy_eV_per_atom": -0.615, "structure_is_from": "the Materials Project"}], "energy_above_that_mixture_meV_per_atom": 115}, "structure": {"cell": {"a": 4.111, "c": 16.646}, "sites": [["La", "3a", 0, 0, 0], ["Ni", "3a", 0, 0, 0.4994], ["Ga", "3a", 0, 0, 0.205], ["Al", "3a", 0, 0, 0.7986]], "relaxed_in": "r²SCAN", "before_relaxation": {"source": "a calculated one from the Alexandria database", "space_group": "R3m", "cell": {"a": 4.146, "c": 16.54}, "sites": [["La", "3a", 0, 0, 0], ["Ni", "3a", 0, 0, 0.4985], ["Ga", "3a", 0, 0, 0.2068], ["Al", "3a", 0, 0, 0.7972]]}}, "notes_on_the_results": {"notes": ["The formation energy is relative to double hcp La, ferromagnetic fcc Ni, α-Ga and fcc Al.", "No lower state came from starting with parallel or opposed spins."]}, "run_times": {"relaxation_and_ground_state": ["The learned potential PET-OMat, first guess at the structure, which DFT may not use (4 atoms): 7 s on 4 vCPUs (Intel Xeon).", "r²SCAN single point, 7 runs: from 10 s (4 atoms, 500 k-points, light settings) to 30 s (8 atoms, 392 k-points, spin-polarised, light settings) on 4 vCPUs (Intel Xeon), summing to 2.3 min.", "r²SCAN single point, 2 runs (8 atoms, spin-polarised, light settings): 21 s (392 k-points) and 22 s (250 k-points) on 16 vCPUs (Intel Xeon).", "r²SCAN relaxation (4 atoms, 500 k-points, 5 steps): 20 s on 4 vCPUs (Intel Xeon).", "r²SCAN relaxation (4 atoms, 2,560 k-points, 6 steps): 19 s on 16 vCPUs (Intel Xeon).", "r²SCAN single point with band energies (4 atoms, 675 k-points, bands at 264 k-points): 28 s on 4 vCPUs (Intel Xeon).", "Together these used 29 vCPU-minutes."]}}